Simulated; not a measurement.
{"material": "amorphous SiO₂/largely crystalline HfO₂ with an oxide layer of 75% Ti and 25% In", "family": "dipole layers between amorphous silica and largely crystalline hafnia", "design": {"dopant": "In", "codopant": "Ti", "share": 75}, "added_cations_1e14_per_cm2": {"In": 1.81, "Ti": 5.44}, "method": "Learned potentials made this structure. NEP89 quenched the two films, and PET-MAD relaxed them, and then, with every mass set to 25 u, melted the middle of the stack at 5000 K, held it at 3200 K for 4.5 ps, cooled it to 1400 K in 9 ps and then to 100 K, and relaxed it. r²SCAN at 500 eV (PAW, Γ point, dipole correction) then relaxed it for up to 12 steps, towards 0.12 eV/Å. Atoms tagged 0 stayed where the potentials put them, and those tagged 2 moved as one body. The undoped stacks' and crystalline oxides' values were calculated beforehand in the DFT code, with the same PAW files. A threshold shift is the vacuum step of a blank, which is the same stack with a layer of HfO₂, less this stack's.", "check_against_measurements": "This method missed its check: for six elements, differences between mean shifts were 0.32 V off, where 0.25 was allowed and predicting no change gives 0.44. That supports a large change's direction, and not its size. The other quantities are unchecked. No measured shift was compared for In. Measured with Ti alone, in other stacks: about +0.25 V for 1 nm of its oxide (Maeng et al., Applied Physics Letters 96, 082905, 2010).", "limits": "There is no silicon channel, gate metal or fixed charge, and the layer was put at the interface by hand. The potentials have no explicit long-range electrostatics. PET-MAD's energies favour large dipoles more than r²SCAN's do, so it probably exaggerates differences between layers. The slab's free faces can set its gap. The melt's height is fixed by an assumed volume for each oxide, which the added thickness mostly repeats.", "note": "This is one small glass. Its step scatters from glass to glass by 0.6 to 1.2 V, depending on the layer, so only the mean of many is a prediction. A state's shares are as the DFT code divides it among the atoms, and another division would give other shares.", "zero_of_the_shifts": "The blank only adds HfO₂ to HfO₂, which should shift nothing, yet its vacuum step lies 0.26 ± 0.05 V from that of the stack with no layer, for an unknown cause. So the zero of these shifts is unsure by about that much, and those from the blank were mostly more negative than the measured ones. This layer's mean shift is negative from the blank and positive from the stack with no layer, so the calculation doesn't show which way it moves a threshold.", "threshold_shift_of_all_cells_V": {"mean": -0.133, "standard_error": 0.06, "cells": 127, "mean_from_the_stack_with_no_layer": 0.128}, "r2SCAN": {"vacuum_step_hafnia_less_silica_eV": 0.105, "slab_gap_eV": 1.949, "highest_filled_state_shares": {"O": 0.96, "Si": 0.0, "Hf": 0.04, "Ti": 0.0, "In": 0.0}, "lowest_empty_state_shares": {"O": 0.2, "Si": 0.0, "Hf": 0.04, "Ti": 0.75, "In": 0.01}, "threshold_shift_V": -1.132, "largest_force_left_eV_per_angstrom": 0.082, "dopants": {"In": {"effective_coordination_number": 4.54, "oxygen_bond_angstrom": 2.127, "share_of_its_oxygens_on_Si": 0.11, "share_of_its_oxygens_on_Hf": 0.89}, "Ti": {"effective_coordination_number": 4.49, "oxygen_bond_angstrom": 1.877, "share_of_its_oxygens_on_Si": 0.24, "share_of_its_oxygens_on_Hf": 0.84}}, "Si_O_Si_bridges": 44, "oxygens_on_one_Si": 8, "O_O_bonds": 0}, "structure_from_the_learned_potentials": {"cell_angstrom": [10.5, 10.5, 29.0], "elements": "O Si O Si O O O O O O Si O Si O O O O Si O Si O O O Si O O Si O O O O Si Si Si O O Si O Si O O O O O O O Si Si Si O Si O Si Si O Si O O O O Si O Si Si O O O O O O Si O O Hf O O O O O O O Hf O O Hf O O Hf Hf Hf Hf O O O O O Hf O O O O O Hf O Hf Hf Hf O Hf O Hf Hf O O O Hf O Hf Hf O O O O Hf O O O O O O Hf O O Hf O O Hf O O Hf Hf O O O O O O O O Ti Ti Ti Ti O O Ti O In Ti O O O O O O O In", "tags": "10001100010110110101101110011001111100011100111000100111100001000000010011211212221112221112221121211221212112211211211221221222211222112112221111111111111111111111111", "positions_angstrom": [[1.078, 3.092, 10.434], [8.499, 0.38, 6.542], [6.005, 5.307, 8.134], [9.253, 5.872, 7.077], [7.314, 2.376, 12.847], [6.821, 3.419, 10.142], [2.183, 1.842, 8.323], [8.112, 10.235, 7.985], [0.698, 2.908, 6.403], [6.134, 8.805, 9.128], [9.8, 2.844, 7.25], [9.791, 6.174, 10.673], [0.987, 1.832, 9.425], [5.594, 0.103, 7.516], [2.742, 4.494, 11.906], [1.155, 9.332, 12.176], [1.512, 9.627, 7.992], [6.71, 8.973, 10.63], [10.091, 1.973, 8.586], [9.326, 7.476, 9.836], [4.422, 4.347, 9.895], [7.318, 10.379, 5.53], [6.862, 0.17, 10.33], [4.251, 4.825, 11.446], [10.463, 8.604, 9.902], [7.854, 5.862, 6.245], [1.434, 7.113, 6.228], [10.286, 8.946, 14.269], [2.552, 8.632, 9.991], [1.994, 0.681, 5.962], [9.397, 4.352, 7.616], [9.15, 7.794, 14.357], [1.196, 9.401, 10.558], [1.351, 3.666, 11.912], [9.881, 0.754, 13.048], [5.908, 8.572, 11.967], [5.011, 2.874, 6.327], [5.503, 6.865, 6.027], [4.252, 7.87, 6.035], [8.09, 8.122, 10.66], [5.504, 8.35, 16.511], [1.084, 0.486, 10.284], [9.069, 6.907, 8.341], [4.816, 9.271, 5.319], [7.739, 8.542, 14.494], [4.524, 6.396, 11.698], [6.918, 3.581, 11.788], [2.5, 8.381, 8.383], [2.096, 2.129, 6.718], [8.59, 2.023, 6.52], [4.973, 7.515, 12.802], [5.71, 4.23, 5.746], [5.738, 3.947, 9.011], [9.4, 5.552, 12.091], [8.026, 4.715, 12.051], [0.476, 10.157, 13.401], [0.111, 4.558, 12.471], [1.685, 7.072, 7.848], [0.053, 6.23, 6.109], [9.991, 10.393, 6.236], [1.025, 9.971, 6.462], [5.424, 4.031, 12.278], [6.66, 10.376, 8.698], [6.28, 5.552, 6.534], [3.852, 8.416, 7.502], [5.303, 1.534, 5.445], [3.381, 3.003, 6.293], [5.571, 2.79, 7.872], [1.128, 8.597, 5.633], [4.188, 1.694, 13.308], [5.718, 0.02, 5.893], [2.946, 6.941, 5.542], [9.542, 4.912, 17.85], [1.965, 5.271, 15.393], [6.489, 9.12, 21.861], [3.491, 7.598, 18.806], [1.287, 1.887, 18.397], [6.487, 3.873, 21.862], [9.163, 2.186, 18.228], [8.24, 3.547, 23.673], [8.239, 8.799, 23.674], [4.737, 4.988, 22.156], [4.611, 10.294, 19.978], [2.121, 4.496, 17.367], [0.267, 3.253, 17.302], [9.988, 9.122, 21.858], [1.246, 1.105, 23.621], [8.238, 10.236, 22.148], [1.619, 0.331, 16.608], [4.662, 9.064, 18.414], [6.37, 5.414, 18.932], [9.991, 1.147, 21.667], [4.74, 1.105, 23.62], [2.986, 3.874, 21.863], [8.418, 10.314, 19.887], [0.926, 6.841, 18.23], [4.74, 10.235, 22.149], [1.318, 10.494, 20.106], [1.236, 3.545, 23.681], [5.621, 10.231, 14.663], [0.272, 1.827, 15.888], [6.488, 6.398, 21.671], [2.988, 7.651, 23.252], [8.153, 5.305, 19.966], [2.988, 2.398, 23.248], [5.947, 1.586, 14.213], [9.989, 2.401, 23.249], [9.148, 6.694, 13.196], [10.134, 0.826, 19.472], [1.234, 8.798, 23.675], [1.238, 4.986, 22.155], [9.995, 6.088, 19.599], [1.741, 0.126, 14.374], [2.991, 1.151, 21.661], [7.101, 5.926, 16.703], [3.061, 1.094, 19.555], [4.734, 3.545, 23.676], [2.909, 5.764, 19.022], [10.378, 8.218, 17.275], [9.992, 3.87, 21.862], [8.231, 1.108, 23.618], [4.688, 5.419, 17.357], [1.244, 6.358, 23.625], [1.237, 10.238, 22.148], [3.362, 6.834, 15.669], [2.993, 6.401, 21.668], [2.987, 9.126, 21.866], [9.988, 6.397, 21.671], [8.24, 6.357, 23.626], [6.384, 7.89, 18.981], [7.297, 2.048, 17.274], [6.487, 1.148, 21.662], [4.74, 8.795, 23.674], [6.489, 7.649, 23.253], [5.715, 2.546, 15.932], [7.74, 0.925, 15.407], [9.989, 7.653, 23.25], [3.881, 2.692, 18.898], [0.132, 4.498, 15.561], [6.486, 2.4, 23.246], [8.24, 4.987, 22.153], [4.739, 6.355, 23.63], [8.377, 8.934, 16.966], [6.583, 0.056, 17.689], [6.599, 3.554, 18.309], [9.555, 6.957, 15.735], [8.356, 3.427, 15.826], [3.01, 1.704, 16.027], [4.673, 5.211, 19.939], [2.411, 8.077, 14.611], [7.751, 9.044, 18.693], [2.733, 2.041, 14.212], [8.762, 5.212, 16.268], [3.126, 3.876, 14.755], [9.231, 7.869, 19.036], [5.334, 6.648, 15.952], [3.173, 10.368, 17.861], [9.274, 2.104, 14.409], [6.936, 9.637, 15.754], [3.716, 8.355, 13.38], [1.436, 6.729, 14.081], [1.577, 8.804, 16.219], [1.226, 5.062, 20.019], [5.607, 6.734, 14.121], [1.411, 2.513, 13.032], [0.046, 10.152, 17.818], [4.085, 3.329, 16.994]]}, "structure_after_r2SCAN": {"cell_angstrom": [10.5, 10.5, 29.0], "elements": "O Si O Si O O O O O O Si O Si O O O O Si O Si O O O Si O O Si O O O O Si Si Si O O Si O Si O O O O O O O Si Si Si O Si O Si Si O Si O O O O Si O Si Si O O O O O O Si O O Hf O O O O O O O Hf O O Hf O O Hf Hf Hf Hf O O O O O Hf O O O O O Hf O Hf Hf Hf O Hf O Hf Hf O O O Hf O Hf Hf O O O O Hf O O O O O O Hf O O Hf O O Hf O O Hf Hf O O O O O O O O Ti Ti Ti Ti O O Ti O In Ti O O O O O O O In", "tags": "10001100010110110101101110011001111100011100111000100111100001000000010011211212221112221112221121211221212112211211211221221222211222112112221111111111111111111111111", "positions_angstrom": [[1.094, 3.111, 10.385], [8.499, 0.38, 6.542], [6.005, 5.307, 8.134], [9.253, 5.872, 7.077], [7.371, 2.402, 12.767], [6.836, 3.422, 10.106], [2.183, 1.842, 8.323], [8.112, 10.235, 7.985], [0.698, 2.908, 6.403], [6.165, 8.792, 9.102], [9.8, 2.844, 7.25], [9.888, 6.186, 10.63], [0.99, 1.828, 9.421], [5.594, 0.103, 7.516], [2.743, 4.512, 11.864], [1.159, 9.259, 12.144], [1.512, 9.627, 7.992], [6.745, 8.959, 10.602], [10.091, 1.973, 8.586], [9.366, 7.482, 9.82], [4.405, 4.317, 9.864], [7.318, 10.379, 5.53], [6.867, 0.158, 10.323], [4.256, 4.822, 11.406], [10.468, 8.64, 9.853], [7.854, 5.862, 6.245], [1.434, 7.113, 6.228], [10.325, 8.922, 14.27], [2.562, 8.632, 9.982], [1.994, 0.681, 5.962], [9.397, 4.352, 7.616], [9.202, 7.754, 14.304], [1.207, 9.401, 10.541], [1.373, 3.65, 11.871], [9.909, 0.684, 12.974], [5.952, 8.544, 11.927], [5.011, 2.874, 6.327], [5.503, 6.865, 6.027], [4.252, 7.87, 6.035], [8.121, 8.107, 10.636], [5.576, 8.259, 16.371], [1.11, 0.492, 10.293], [9.069, 6.907, 8.341], [4.816, 9.271, 5.319], [7.778, 8.469, 14.403], [4.538, 6.397, 11.6], [6.944, 3.613, 11.746], [2.5, 8.381, 8.383], [2.096, 2.129, 6.718], [8.59, 2.023, 6.52], [5.017, 7.475, 12.73], [5.71, 4.23, 5.746], [5.738, 3.947, 9.011], [9.443, 5.544, 12.024], [8.027, 4.785, 11.954], [0.512, 10.108, 13.365], [0.098, 4.496, 12.423], [1.685, 7.072, 7.848], [0.053, 6.23, 6.109], [9.991, 10.393, 6.236], [1.025, 9.971, 6.462], [5.446, 4.05, 12.228], [6.66, 10.376, 8.698], [6.28, 5.552, 6.534], [3.852, 8.416, 7.502], [5.303, 1.534, 5.445], [3.381, 3.003, 6.293], [5.571, 2.79, 7.872], [1.128, 8.597, 5.633], [4.28, 1.658, 13.223], [5.718, 0.02, 5.893], [2.946, 6.941, 5.542], [9.624, 4.804, 17.738], [2.046, 5.187, 15.332], [6.581, 8.937, 21.705], [3.576, 7.506, 18.712], [1.391, 1.769, 18.303], [6.578, 3.69, 21.706], [9.255, 2.092, 18.12], [8.331, 3.364, 23.517], [8.33, 8.615, 23.518], [4.828, 4.804, 22.0], [4.702, 10.134, 19.839], [2.239, 4.389, 17.275], [0.383, 3.167, 17.244], [10.079, 8.938, 21.701], [1.337, 0.922, 23.465], [8.329, 10.053, 21.992], [1.718, 0.262, 16.496], [4.745, 8.948, 18.267], [6.468, 5.376, 18.855], [10.082, 0.963, 21.51], [4.831, 0.922, 23.464], [3.077, 3.691, 21.707], [8.518, 10.172, 19.737], [1.034, 6.74, 18.089], [4.831, 10.052, 21.992], [1.399, 10.326, 19.944], [1.328, 3.362, 23.525], [5.694, 10.18, 14.566], [0.355, 1.773, 15.817], [6.58, 6.214, 21.515], [3.079, 7.468, 23.096], [8.259, 5.175, 19.829], [3.079, 2.215, 23.092], [6.037, 1.527, 14.121], [10.08, 2.217, 23.093], [9.238, 6.692, 13.118], [10.229, 0.706, 19.349], [1.325, 8.615, 23.519], [1.33, 4.802, 21.999], [10.083, 5.969, 19.456], [1.786, 0.108, 14.293], [3.082, 0.968, 21.504], [7.202, 5.865, 16.579], [3.155, 0.943, 19.428], [4.825, 3.362, 23.52], [2.992, 5.68, 18.964], [10.487, 8.129, 17.148], [10.083, 3.687, 21.706], [8.323, 0.925, 23.462], [4.794, 5.352, 17.24], [1.336, 6.174, 23.468], [1.328, 10.054, 21.991], [3.454, 6.734, 15.578], [3.084, 6.218, 21.512], [3.078, 8.942, 21.71], [10.079, 6.214, 21.515], [8.332, 6.174, 23.47], [6.472, 7.728, 18.816], [7.387, 1.978, 17.195], [6.578, 0.964, 21.506], [4.831, 8.611, 23.518], [6.581, 7.466, 23.097], [5.8, 2.462, 15.834], [7.83, 0.857, 15.314], [10.08, 7.47, 23.094], [4.001, 2.529, 18.803], [0.212, 4.408, 15.484], [6.578, 2.216, 23.09], [8.332, 4.804, 21.997], [4.83, 6.171, 23.474], [8.472, 8.861, 16.839], [6.652, -0.054, 17.559], [6.683, 3.501, 18.172], [9.628, 6.878, 15.643], [8.398, 3.362, 15.71], [3.09, 1.676, 15.923], [4.757, 5.07, 19.8], [2.506, 7.966, 14.554], [7.844, 8.915, 18.553], [2.815, 2.009, 14.117], [8.849, 5.113, 16.157], [3.186, 3.834, 14.61], [9.32, 7.744, 18.878], [5.449, 6.546, 15.847], [3.285, 10.26, 17.7], [9.373, 2.06, 14.335], [7.001, 9.587, 15.667], [3.767, 8.322, 13.3], [1.495, 6.646, 14.024], [1.687, 8.728, 16.107], [1.29, 4.902, 19.86], [5.666, 6.647, 13.999], [1.454, 2.466, 12.948], [0.133, 10.064, 17.667], [4.214, 3.257, 16.944]]}, "run_times": ["melt and quench of 2 cells with the learned potential PET-MAD, 64 runs (167 atoms): 2,274 to 6,223 s each on 4 vCPUs (AMD EPYC, Intel Xeon).", "r²SCAN relaxation, 128 runs (167 atoms): 106 to 886 s each on 16 vCPUs (AMD EPYC, Intel Xeon).", "HSE06 single point, 4 runs (167 atoms): 436 to 831 s each on 16 vCPUs (AMD EPYC, Intel Xeon)."]}